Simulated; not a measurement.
{"formula": "PdAl2", "space_group": "Fm-3m", "property": "surface energy and work function", "of": {"face": "(1 0 0)", "termination": "half a plane of Pd, with 2 Al at 1.48 Å beneath it as cut"}, "method": {"name": "r²SCAN on a slab", "program": "dft", "known_error": "In our r²SCAN tests, work functions were 0.2 eV too low on average and up to 0.7 (37 faces of 16 crystals), and five elements' mean surface energies within 21% of measurement; compounds' are untested."}, "notes": ["The surface stress is rough: in our test on one face of a metal, it went from 0.8 to 1.9 N/m with the mesh and the thickness.", "The cut leaves half of one plane on each side, and a face that ends in a whole plane can have very different values.", "The cut breaks 23.0 Pd–Al (2.56 Å) and 11.5 Al–Al (2.95 Å) bonds per nm², for the two new faces together.", "The slab is bare and stoichiometric. A learned potential (PET-OMat) chose its cut and starting positions, from which r²SCAN relaxed it. A reconstruction may have been missed, and no other thickness was tried."], "structure": {"cell": {"a": 5.902}, "sites": [["Pd", "4a", 0, 0, 0], ["Al", "8c", 0.25, 0.25, 0.25]], "relaxed_in": "r²SCAN", "starting_structure": "a calculated one from the Materials Project", "slab": {"atoms": 30, "thickness_A": 14.8, "surface_cell": {"a": 5.9, "b": 5.9, "gamma": 90.0}}}, "values": {"surface_energy_J_per_m2": 1.64, "work_function_eV": 3.99, "tensile_surface_stress_averaged_over_directions_N_per_m": 0.9, "outer_atoms_move_out_from_slab_middle_A": {"Pd": -0.17}}, "ground_state": {"method": "r²SCAN", "program": "dft", "energy_above_hull_meV_per_atom": 39, "magnetic_order": "none"}, "notes_on_the_results": {"notes": ["Another cut of this face gives 1.56 J/m², as the mean of its two sides."]}, "run_times": {"this_property": ["The learned potential PET-OMat, first guess at the structure, which DFT may not use (3 atoms): 13 s on 4 vCPUs (AMD EPYC).", "The learned potential PET-OMat, screening and relaxations of candidate slabs, 3 runs (at most 112 atoms): from 27 s (1 face) to 98 s (7 faces) on 16 vCPUs, summing to 2.8 min.", "r²SCAN relaxation in a fixed cell, 5 runs (cell with vacuum): from 8 s (15 atoms, 81 k-points, 4 steps) to 2.9 min (30 atoms, 49 k-points, 4 steps) on 16 vCPUs (AMD EPYC), summing to 6.2 min.", "r²SCAN single point, 4 runs: from 10 s (3 atoms, 3,380 k-points) to 26 s (6 atoms, 2,200 k-points) on 4 vCPUs (AMD EPYC), summing to 71 s.", "r²SCAN single point, 5 runs: from 17 s (24 atoms, 130 k-points, cell with vacuum) to 44 s (48 atoms, 65 k-points, cell with vacuum) on 16 vCPUs, summing to 2.3 min.", "Together these used 3.1 vCPU-hours.", "These runs were for 5 cuts of its faces together."]}}